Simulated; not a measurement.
{"formula": "K2GeAs2", "space_group": "Ibam", "property": "surface energy and band edges", "of": {"face": "(0 1 0)", "termination": "K, with As at 0.51 Å beneath it as cut"}, "method": {"name": "r²SCAN+rVV10 on a slab, with HSE06 for the band edges that are marked so", "program": "dft", "known_error": "In our tests on ten faces, ionisation energies were on average 0.4 eV off in HSE06 and 0.8 in r²SCAN, and up to 1.1 and 1.7 too low (MgO), and seven faces' affinities 0.3 and 0.4 eV off on average, and up to 0.9 and 1.2; the surface energy is untested."}, "notes": ["The cut breaks 8.8 K–As (3.37 Å) bonds per nm², for the two new faces together.", "The slab is bare and stoichiometric. A learned potential (PET-OMat) chose its cut and starting positions, from which r²SCAN+rVV10 relaxed it, with its middle held. A reconstruction may have been missed."], "caution": "The crystal's structure or ground state is in some doubt; see the notes after the results.", "structure": {"cell": {"a": 6.957, "b": 13.291, "c": 6.528}, "sites": [["K", "8j", 0.1662, 0.3575, 0], ["Ge", "4a", 0, 0, 0.25], ["As", "8j", 0.1736, 0.1039, 0]], "relaxed_in": "r²SCAN+rVV10", "starting_structure": "a measured one from the Crystallography Open Database", "slab": {"atoms": 30, "thickness_A": 19.9, "surface_cell": {"a": 6.53, "b": 6.96, "gamma": 90.0}}}, "values": {"surface_energy_J_per_m2": 0.27, "ionisation_energy_eV": 3.0, "electron_affinity_eV": 1.91, "ionisation_energy_hse06_eV": 3.24, "electron_affinity_hse06_eV": 1.67, "gap_at_face_eV": 1.09, "tensile_surface_stress_averaged_over_directions_N_per_m": 0.3, "outer_atoms_move_out_from_slab_middle_A": {"K": -0.01}}, "ground_state": {"method": "r²SCAN+rVV10", "program": "dft", "energy_above_hull_meV_per_atom": 0, "magnetic_order": "none"}, "notes_on_the_results": {"notes": ["The remaining notes are on the crystal's structure and ground state.", "At its size, the gap in r²SCAN+rVV10 is typically 20 to 40% too narrow, by our tests, and can be under half the real one."]}, "run_times": {"this_property": ["The learned potential PET-OMat, first guess at the structure, which DFT may not use (10 atoms): 11 s on 4 vCPUs (AMD EPYC).", "The learned potential PET-OMat, screening and relaxations of candidate slabs, 3 runs (at most 128 atoms): from 45 s (1 face) to 4.7 min (13 faces) on 16 vCPUs (AMD EPYC), summing to 6.6 min.", "r²SCAN+rVV10 relaxation in a fixed cell, 3 runs (9 k-points, cell with vacuum): from 30 s (20 atoms, 5 steps) to 72 s (30 atoms, 5 steps) on 4 vCPUs (Intel Xeon 6975P-C), summing to 2.4 min.", "r²SCAN+rVV10 single point, 4 runs: from 8 s (10 atoms, 48 k-points) to 22 s (10 atoms, 56 k-points) on 4 vCPUs (Intel Xeon), summing to 57 s.", "r²SCAN+rVV10 single point, 2 runs (30 atoms, cell with vacuum): 20 s (16 k-points) and 32 s (8 k-points) on 16 vCPUs (AMD EPYC).", "r²SCAN+rVV10 relaxation in a fixed cell, 3 runs (9 k-points, cell with vacuum): from 14 s (30 atoms, 2 steps) to 38 s (50 atoms, 4 steps) on 16 vCPUs (AMD EPYC), summing to 73 s.", "r²SCAN+rVV10 single point, 4 runs (cell with vacuum): from 20 s (20 atoms, 4 k-points) to 47 s (30 atoms, 12 k-points) on 4 vCPUs, summing to 2.1 min.", "r²SCAN+rVV10 single point, 2 runs (cell with vacuum): 22 s (40 atoms, 16 k-points) and 35 s (50 atoms, 8 k-points) on 16 vCPUs (AMD EPYC).", "r²SCAN+rVV10 single point with band energies, 3 runs (cell with vacuum): from 29 s (30 atoms, 12 k-points, bands at 16 k-points) to 64 s (50 atoms, 8 k-points, bands at 15 k-points) on 16 vCPUs (AMD EPYC), summing to 2.1 min.", "r²SCAN+rVV10 single point with band energies, 2 runs (10 atoms, bands at 1 k-point): 6 s (48 k-points) and 9 s (32 k-points) on 4 vCPUs.", "HSE06 single point with band energies (10 atoms, 48 k-points, bands at 2 k-points): 19 s on 16 vCPUs (AMD EPYC).", "HSE06 single point, 3 runs (cell with vacuum): from 21 s (20 atoms, 4 k-points) to 32 s (30 atoms, 4 k-points) on 16 vCPUs (AMD EPYC), summing to 83 s.", "Together these used 4.0 vCPU-hours.", "These runs were for 3 cuts of its faces together."]}}